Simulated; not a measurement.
{"material": "amorphous SiO₂/largely crystalline HfO₂ with an oxide layer of 75% Li and 25% Eu", "family": "dipole layers between amorphous silica and largely crystalline hafnia", "design": {"dopant": "Li", "codopant": "Eu", "share": 25}, "added_cations_1e14_per_cm2": {"Eu": 1.81, "Li": 5.44}, "method": "Learned potentials made this structure. NEP89 quenched the two films, and PET-MAD relaxed them, and then, with every mass set to 25 u, melted the middle of the stack at 5000 K, held it at 3200 K for 4.5 ps, cooled it to 1400 K in 9 ps and then to 100 K, and relaxed it. r²SCAN in VASP at 420 eV (PAW, Γ point, dipole correction) then relaxed it for up to 12 steps, towards 0.12 eV/Å. Atoms tagged 0 stayed where the potentials put them, and those tagged 2 moved as one body. A threshold shift is the vacuum step of a blank, which is the same stack with a layer of HfO₂, less this stack's. The learned potential is poor for open 4f shells, so it melted Y in place of Eu, and only the DFT relaxation tells the two apart. There Eu is trivalent, with its 4f electrons held in the core, so their levels are left out of the gap. Our DFT code has no PAW file of Eu, Gd or Yb with 4f in the core, so VASP calculated these cells. The undoped ones are our DFT code's.", "check_against_measurements": "This method missed its check: for six elements, differences between mean shifts were 0.32 V off, where 0.25 was allowed and predicting no change gives 0.44. That supports a large change's direction, and not its size. The other quantities are unchecked. No measured shift was compared for Eu. No measured shift was compared for Li.", "limits": "There is no silicon channel, gate metal or fixed charge, and the layer was put at the interface by hand. The potentials have no explicit long-range electrostatics. PET-MAD's energies favour large dipoles more than r²SCAN's do, so it probably exaggerates differences between layers. The slab's free faces can set its gap. The melt's height is fixed by an assumed volume for each oxide, which the added thickness mostly repeats.", "note": "This is one small glass. Its step scatters from glass to glass by 0.6 to 1.2 V, depending on the layer, so only the mean of many is a prediction. A state's shares are of its weight inside VASP's PAW spheres, and another division would give other shares.", "zero_of_the_shifts": "The blank only adds HfO₂ to HfO₂, which should shift nothing, yet its vacuum step lies 0.26 ± 0.05 V from that of the stack with no layer, for an unknown cause. So the zero of these shifts is unsure by about that much, and those from the blank were mostly more negative than the measured ones.", "threshold_shift_of_all_cells_V": {"mean": -0.708, "standard_error": 0.075, "cells": 128, "mean_from_the_stack_with_no_layer": -0.443}, "r2SCAN": {"vacuum_step_hafnia_less_silica_eV": -0.998, "slab_gap_eV": 4.487, "highest_filled_state_shares": {"O": 0.93, "Si": 0.0, "Hf": 0.06, "Li": 0.0, "Eu": 0.0}, "lowest_empty_state_shares": {"O": 0.14, "Si": 0.0, "Hf": 0.85, "Li": 0.0, "Eu": 0.01}, "threshold_shift_V": -0.269, "largest_force_left_eV_per_angstrom": 0.166, "dopants": {"Eu": {"effective_coordination_number": 5.7, "oxygen_bond_angstrom": 2.352, "share_of_its_oxygens_on_Si": 0.54, "share_of_its_oxygens_on_Hf": 0.54}, "Li": {"effective_coordination_number": 2.98, "oxygen_bond_angstrom": 1.915, "share_of_its_oxygens_on_Si": 0.71, "share_of_its_oxygens_on_Hf": 0.47}}, "Si_O_Si_bridges": 42, "oxygens_on_one_Si": 12, "O_O_bonds": 0}, "structure_from_the_learned_potentials": {"cell_angstrom": [10.5, 10.5, 28.0], "elements": "O O Si O O O O O O Si Si O Si Si Si O O O Si O O O Si O O O Si Si O O Si O O O Si O Si O O Si O O O O O Si O Si O Si Si O O Si Si Si O O O O O Si O O O O Si Si O O O O Hf O O Hf Hf O O Hf O O O Hf O O O O O O O O O Hf O O O Hf Hf O O Hf O Hf O O Hf O Hf O Hf O O O Hf O Hf Hf O O O O O Hf Hf O Hf Hf Hf Hf O O O O O O Hf O O O O Hf O O Li O Li O O Eu O Li O Eu Li Li O Li", "tags": "01111011100000101111101111100001011011100010001001100011011011101101010121122121111122211211222211222111122221212111122222112112111111221122222211111111111111", "positions_angstrom": [[4.499, 5.243, 8.178], [2.616, 1.096, 14.07], [9.052, 2.992, 11.068], [8.654, 7.959, 13.387], [3.906, 8.227, 11.909], [5.368, 9.921, 8.007], [9.025, 2.791, 15.126], [1.96, 9.85, 12.233], [9.609, 3.203, 12.582], [0.792, 3.009, 8.828], [7.914, 2.068, 6.554], [8.447, 5.785, 8.687], [2.76, 0.124, 5.813], [0.438, 2.083, 6.043], [8.788, 5.738, 10.24], [2.792, 8.955, 5.4], [2.678, 3.329, 12.387], [1.585, 7.923, 10.537], [1.331, 6.36, 10.944], [8.054, 6.97, 10.953], [2.542, 5.565, 10.12], [0.823, 3.657, 5.659], [4.754, 6.939, 12.291], [6.15, 0.845, 10.037], [7.592, 9.476, 11.427], [9.319, 5.326, 14.334], [3.513, 2.053, 13.127], [3.788, 9.513, 8.201], [1.086, 4.467, 8.109], [6.609, 2.054, 5.549], [2.963, 7.455, 6.231], [4.964, 6.047, 10.918], [4.731, 3.863, 5.923], [8.457, 1.51, 10.884], [4.087, 5.211, 9.781], [4.02, 1.155, 5.395], [3.159, 2.741, 10.872], [10.384, 5.885, 10.363], [6.26, 7.388, 12.8], [8.201, 5.135, 7.23], [9.337, 1.757, 5.8], [6.716, 5.608, 6.661], [0.098, 0.215, 13.932], [8.079, 3.522, 7.258], [2.84, 0.066, 7.433], [6.01, 0.874, 8.423], [8.155, 4.343, 10.831], [5.057, 2.26, 6.081], [9.622, 5.495, 6.46], [8.847, 3.847, 13.887], [7.177, 0.578, 11.289], [3.342, 8.028, 7.708], [1.396, 0.926, 5.353], [5.08, 5.308, 6.648], [1.613, 10.268, 13.784], [3.944, 5.858, 15.283], [7.493, 1.018, 7.744], [4.771, 2.573, 13.936], [4.162, 6.128, 13.583], [1.676, 6.366, 6.248], [4.337, 3.669, 10.267], [7.665, 7.997, 12.121], [2.043, 2.534, 9.759], [4.261, 6.503, 5.85], [3.38, 9.643, 9.787], [3.86, 7.2, 16.249], [0.707, 5.04, 6.597], [2.697, 8.958, 11.098], [0.707, 1.94, 7.625], [3.797, 1.424, 11.613], [5.08, 1.998, 7.694], [6.796, 1.008, 12.759], [9.072, 4.79, 21.108], [5.667, 10.32, 18.827], [7.111, 2.588, 16.873], [3.821, 2.203, 22.213], [7.321, 2.204, 22.215], [2.055, 9.259, 14.973], [5.57, 6.152, 22.588], [1.869, 9.063, 16.983], [2.135, 2.358, 18.73], [5.568, 7.611, 18.411], [8.996, 7.618, 18.817], [9.09, 9.048, 17.413], [0.317, 8.926, 20.832], [9.073, 3.348, 22.637], [3.82, 8.926, 20.829], [0.272, 5.005, 16.99], [3.725, 10.045, 17.151], [3.824, 6.204, 20.63], [2.647, 4.865, 15.336], [0.22, 10.355, 16.958], [7.315, 8.925, 20.83], [9.065, 10.038, 21.115], [7.318, 6.206, 20.63], [9.066, 0.904, 22.588], [1.848, 5.059, 18.981], [0.278, 6.39, 18.477], [5.568, 10.042, 21.118], [7.325, 3.676, 20.822], [2.07, 3.345, 22.631], [0.396, 1.21, 18.52], [3.911, 2.434, 16.844], [5.504, 3.797, 17.357], [5.524, 2.34, 18.847], [0.321, 6.206, 20.628], [5.573, 4.792, 21.106], [5.569, 0.907, 22.594], [0.317, 7.449, 22.218], [9.108, 10.321, 19.019], [3.819, 7.45, 22.218], [1.962, 10.306, 18.916], [9.064, 8.594, 22.642], [5.823, 5.056, 18.959], [9.162, 3.711, 17.11], [0.159, 7.812, 16.9], [7.356, 6.43, 18.467], [0.319, 2.203, 22.212], [2.068, 6.15, 22.584], [3.823, 3.674, 20.82], [2.069, 0.903, 22.585], [0.316, 0.955, 20.629], [3.797, 4.877, 17.582], [7.292, 1.264, 18.539], [7.315, 7.45, 22.219], [9.074, 5.058, 18.944], [2.044, 3.868, 17.232], [2.068, 10.037, 21.113], [5.745, 9.296, 16.982], [3.854, 6.58, 18.522], [2.145, 7.594, 18.436], [7.629, 5.165, 16.864], [9.078, 2.34, 18.589], [0.474, 2.509, 16.859], [3.826, 0.955, 20.631], [2.068, 8.593, 22.641], [3.796, 1.151, 18.501], [7.232, 4.024, 13.755], [7.316, 0.956, 20.631], [0.321, 3.675, 20.818], [5.566, 8.597, 22.647], [2.072, 4.789, 21.106], [9.069, 6.152, 22.586], [5.571, 3.35, 22.633], [2.156, 4.876, 13.458], [7.545, 10.41, 17.01], [10.413, 1.417, 15.348], [5.563, 10.42, 15.37], [10.086, 3.08, 9.842], [6.655, 1.682, 14.742], [1.315, 6.161, 12.509], [5.607, 3.978, 12.966], [5.401, 5.145, 15.581], [7.376, 6.227, 14.899], [9.294, 9.758, 13.225], [10.333, 6.68, 13.53], [7.427, 7.861, 16.623], [3.85, 0.694, 15.56]]}, "structure_after_r2SCAN": {"cell_angstrom": [10.5, 10.5, 28.0], "elements": "O O Si O O O O O O Si Si O Si Si Si O O O Si O O O Si O O O Si Si O O Si O O O Si O Si O O Si O O O O O Si O Si O Si Si O O Si Si Si O O O O O Si O O O O Si Si O O O O Hf O O Hf Hf O O Hf O O O Hf O O O O O O O O O Hf O O O Hf Hf O O Hf O Hf O O Hf O Hf O Hf O O O Hf O Hf Hf O O O O O Hf Hf O Hf Hf Hf Hf O O O O O O Hf O O O O Hf O O Li O Li O O Eu O Li O Eu Li Li O Li", "tags": "01111011100000101111101111100001011011100010001001100011011011101101010121122121111122211211222211222111122221212111122222112112111111221122222211111111111111", "positions_angstrom": [[4.499, 5.243, 8.178], [2.548, 1.157, 13.948], [9.035, 2.999, 11.001], [8.6, 8.164, 13.295], [3.812, 8.264, 11.902], [5.368, 9.921, 8.007], [9.11, 2.958, 15.005], [1.859, 9.899, 12.116], [9.642, 3.198, 12.493], [0.792, 3.009, 8.828], [7.914, 2.068, 6.554], [8.447, 5.785, 8.687], [2.76, 0.124, 5.813], [0.438, 2.083, 6.043], [8.812, 5.727, 10.227], [2.792, 8.955, 5.4], [2.686, 3.348, 12.3], [1.561, 7.936, 10.416], [1.339, 6.388, 10.89], [8.131, 6.965, 10.963], [2.542, 5.558, 10.112], [0.823, 3.657, 5.659], [4.757, 7.015, 12.148], [6.114, 0.909, 10.042], [7.568, 9.462, 11.12], [9.337, 5.451, 14.066], [3.503, 2.053, 13.006], [3.788, 9.513, 8.201], [1.086, 4.467, 8.109], [6.609, 2.054, 5.549], [2.963, 7.455, 6.231], [4.974, 6.188, 10.757], [4.731, 3.863, 5.923], [8.452, 1.531, 10.752], [4.09, 5.24, 9.75], [4.02, 1.155, 5.395], [3.192, 2.768, 10.791], [10.408, 5.838, 10.354], [6.245, 7.516, 12.636], [8.201, 5.135, 7.23], [9.337, 1.757, 5.8], [6.716, 5.608, 6.661], [0.029, 0.255, 13.84], [8.079, 3.522, 7.258], [2.84, 0.066, 7.433], [6.01, 0.874, 8.423], [8.146, 4.348, 10.796], [5.057, 2.26, 6.081], [9.622, 5.495, 6.46], [8.853, 3.935, 13.734], [7.225, 0.569, 11.201], [3.342, 8.028, 7.708], [1.396, 0.926, 5.353], [5.08, 5.308, 6.648], [1.544, 10.324, 13.664], [3.976, 5.825, 15.051], [7.493, 1.018, 7.744], [4.817, 2.478, 13.762], [4.242, 6.103, 13.402], [1.676, 6.366, 6.248], [4.37, 3.71, 10.233], [7.671, 8.095, 11.984], [2.065, 2.538, 9.707], [4.261, 6.503, 5.85], [3.377, 9.669, 9.769], [3.888, 7.104, 16.056], [0.707, 5.04, 6.597], [2.636, 8.981, 11.035], [0.707, 1.94, 7.625], [3.779, 1.416, 11.505], [5.08, 1.998, 7.694], [7.134, 0.811, 12.773], [9.18, 5.005, 20.838], [5.817, 10.496, 18.594], [7.329, 2.783, 16.76], [3.929, 2.419, 21.944], [7.429, 2.42, 21.946], [2.096, 9.345, 14.838], [5.678, 6.368, 22.319], [1.951, 9.244, 16.849], [2.365, 2.493, 18.231], [5.601, 7.731, 18.109], [9.081, 7.817, 18.566], [9.174, 9.252, 17.164], [0.425, 9.142, 20.562], [9.182, 3.563, 22.368], [3.928, 9.141, 20.56], [0.299, 5.264, 16.749], [3.855, 10.069, 16.976], [3.933, 6.42, 20.36], [2.669, 4.836, 15.103], [0.318, 10.57, 16.753], [7.423, 9.14, 20.561], [9.173, 10.254, 20.846], [7.427, 6.421, 20.36], [9.174, 1.12, 22.318], [1.944, 5.27, 18.706], [0.35, 6.627, 18.244], [5.676, 10.258, 20.849], [7.433, 3.891, 20.552], [2.178, 3.561, 22.362], [0.541, 1.419, 18.268], [4.597, 2.21, 16.487], [5.674, 3.897, 17.168], [5.683, 2.537, 18.724], [0.429, 6.422, 20.359], [5.681, 5.008, 20.837], [5.678, 1.123, 22.325], [0.426, 7.664, 21.949], [9.167, 10.507, 18.754], [3.927, 7.666, 21.948], [2.065, 10.494, 18.68], [9.173, 8.809, 22.373], [5.862, 5.285, 18.712], [9.21, 3.882, 16.947], [0.239, 8.032, 16.697], [7.43, 6.629, 18.227], [0.427, 2.418, 21.942], [2.177, 6.366, 22.315], [3.931, 3.89, 20.55], [2.177, 1.119, 22.316], [0.425, 1.171, 20.359], [3.874, 4.778, 17.365], [7.44, 1.438, 18.326], [7.424, 7.665, 21.95], [9.158, 5.26, 18.703], [1.989, 4.129, 16.966], [2.177, 10.253, 20.844], [5.869, 9.389, 16.795], [3.931, 6.589, 18.203], [2.257, 7.723, 18.186], [7.642, 5.326, 16.668], [9.227, 2.517, 18.424], [0.505, 2.746, 16.656], [3.935, 1.171, 20.361], [2.177, 8.808, 22.371], [4.019, 1.277, 18.21], [7.25, 4.088, 13.608], [7.424, 1.171, 20.362], [0.429, 3.891, 20.548], [5.674, 8.812, 22.378], [2.181, 5.005, 20.837], [9.177, 6.368, 22.317], [5.68, 3.565, 22.363], [1.943, 4.799, 13.314], [7.613, 10.634, 16.698], [10.456, 1.592, 15.152], [5.618, 10.181, 15.046], [10.085, 3.103, 9.808], [6.647, 1.618, 14.734], [1.352, 6.28, 12.469], [5.457, 4.188, 13.492], [5.415, 5.069, 15.315], [7.407, 6.394, 14.656], [8.976, 10.107, 13.204], [10.372, 6.898, 13.434], [7.54, 8.03, 16.452], [3.929, 0.497, 15.261]]}, "run_times": ["melt and quench of 2 cells with the learned potential PET-MAD, 64 runs (158 atoms): 2,385 to 8,023 s each on 4 vCPUs (AMD EPYC, Intel Xeon).", "r²SCAN relaxation in VASP, 128 runs (158 atoms): 841 to 3,343 s each on 16 vCPUs (AMD EPYC, Intel Xeon).", "HSE06 single point in VASP, 4 runs (158 atoms): 1,158 to 1,667 s each on 16 vCPUs (AMD EPYC, Intel Xeon)."]}